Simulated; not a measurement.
{"formula": "CsKGeS3", "space_group": "C2/m", "property": "effective masses", "method": {"name": "r²SCAN+rVV10 without spin–orbit coupling or phonons, as the bare bands' conductivity masses, averaged over each edge's carriers at 300 K", "program": "The DFT code and BoltzTraP2 26.3.1", "known_error": "We have no test on bands as narrow as its holes', whose masses depend strongly on the functional, and whose real carriers often hop as small polarons, while in our tests the electrons' masses of 12 semiconductors were 8% off HSE06's."}, "notes": ["A carrier's mass is the harmonic mean over directions.", "The distance to the next band is the least at one k-point, among the states within 0.1 eV of the edge.", "Coordinates of k are in the reciprocal axes of the conventional cell.", "The remaining notes are on the crystal's structure and ground state.", "The gap in r²SCAN+rVV10 is typically 20 to 30% too narrow, by our tests."], "caution": "Some of these results are doubtful; see the notes after them.", "values": {"electron_mass_mₑ": 1.2, "electron_masses_by_direction_mₑ": {"at 18° from [101]": 0.84, "along b": 0.98, "at 5° from [10−1]": 3.2}, "electron_density_of_states_mass_mₑ": 1.3, "effective_density_of_conduction_states_at_300_K_per_cm3": 3.7e+19, "conduction_bottom_at": "zone-boundary point k = (1, 0, −0.5)", "distance_to_the_next_conduction_band_eV": 0.78, "hole_mass_mₑ": 4.0, "hole_masses_by_direction_mₑ": {"along b": 2.7, "at 14° from the normal to the ab plane": 4.0, "at 14° from a": 7.9}, "hole_density_of_states_mass_mₑ": 4.8, "effective_density_of_valence_states_at_300_K_per_cm3": 2.6e+20, "valence_top_at": "Γ", "distance_to_the_next_valence_band_eV": 0.0}, "structure": {"cell": {"a": 13.515, "b": 6.918, "c": 9.805, "beta": 127.63}, "sites": [["Cs", "4i", 0.1979, 0, 0.8195], ["K", "4i", 0.4192, 0, 0.6405], ["Ge", "4i", 0.1253, 0, 0.1913], ["S", "4g", 0, 0.2423, 0], ["S", "4i", 0.123, 0, 0.4088], ["S", "4i", 0.3072, 0, 0.2489]], "relaxed_in": "r²SCAN+rVV10", "starting_structure": "a calculated one, made by putting other elements into a structure from the Materials Project or the Crystallography Open Database and relaxing it with the learned potential PET-OMat"}, "ground_state": {"method": "r²SCAN+rVV10", "program": "dft", "energy_above_hull_meV_per_atom": 0, "magnetic_order": "none"}, "notes_on_the_results": {"notes": ["HSE06 puts the valence top at zone-boundary point k = (1, 0, 0), so the holes' masses may differ from these."]}, "run_times": {"this_property": ["r²SCAN+rVV10 single point with band energies, 5 runs (12 atoms, 36 k-points): from 8 s (bands at 282 k-points) to 21 s (bands at 320 k-points) on 16 vCPUs, summing to 70 s.", "BoltzTraP2, band interpolation and Boltzmann transport (12 atoms, 6 bands, 550 irreducible k-points): 7 s on 4 vCPUs (AMD EPYC).", "Together these used 19 vCPU-minutes."]}}